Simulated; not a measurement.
{"title": "Selective deposition: RuO₄ [ruthenium tetroxide] on a layer of the inhibitor MeSH [methanethiol] on bare Cu(111)", "layer": {"each_molecule_binds_by": "MeSH → CH₃S* + ½ H₂", "molecules_in_the_full_cell": 9, "molecules_per_nm2": 6.1, "note": "The layer is taken as given here, whether or not it would form and last at a process's temperature."}, "notation": "A star marks what is bound to the surface, and an inhibitor's group is written as its formula in square brackets.", "series": [{"series": "Selective deposition: RuO₄ [ruthenium tetroxide] on a layer of MeSH [methanethiol] on each surface", "what_changes": "the surface"}, {"series": "Selective deposition: each precursor on a layer of MeSH [methanethiol] on bare Cu(111)", "what_changes": "the precursor"}, {"series": "Selective deposition: RuO₄ [ruthenium tetroxide] on a layer of each inhibitor on bare Cu(111)", "what_changes": "the inhibitor"}], "method": {"slab": "The slab was cut from the bulk crystal, with 4 atomic layers. The lowest 2 are held at the bulk's places. Its pattern was then repeated in a wider cell. Learned potentials proposed the layer's packing. For this record DFT relaxed all but the 54 held atoms of the slab's 153 (Cu₁₀₈C₉H₂₇S₉), in a periodic cell of 13.08 by 13.08 Å at 120° (1.48 nm²) that is 27.5 Å high. Those atoms and that height are the full layer's.", "dft": "Plane-wave PAW DFT, with a cutoff of 540 eV (around which the plane waves fade out), a 2×2 mesh of k-points shifted from Γ by 0.5 and 0.5 of a step, Gaussian smearing of 0.2 eV and a dipole correction. Each gas is one molecule in a box, at the same cutoff. Structures were converged on r²SCAN+rVV10's own forces, to 0.05 eV/Å, or at worst 0.1, unless a doubt says otherwise, by our optimiser, in which a learned potential only chooses the next point. Each energy is then a single point with a search for lower electronic states, magnetic ones included. The values in optB88-vdW and rev-vdW-DF2 are such single points on r²SCAN+rVV10's structures, and not those methods' own minima or saddles.", "search": "The structures were proposed by the potential PET-MAD (PET-MAD-S 1.6, learned from r²SCAN without spin), with D3(BJ) added. For binding, the whole precursor was dropped on the layer from up to 32 starts, and the lowest were briefly annealed with the layer. A reaction's own start counts as bound too, unless the potential's way in to it has a hump that would hinder it. A lower start behind such a hump is noted, or listed as a reaction if it binds by over 1.8 eV. Each search's energies count from the lowest, in DFT, of a few forms of the layer alone, among them any lower one that it had itself made. These reactions were searched, unless a note says otherwise: the sort that is fastest on the clean face and up to two others, at the roomiest places that the layer leaves, and the likeliest of a few sorts of attack on the inhibitor. For each, the precursor was lowered into the layer from up to 32 starts, held with its bonds half made, and annealed. The lowest structures were climbed to saddles, or scanned along those bonds. Where the top was low, the precursor was also drawn back out by stages, to look for a higher point on its way in. DFT then converged the best path's top and its products, but didn't follow the path between them. A saddle has a negative curvature in DFT along the reacting bonds, and may have soft unstable motions besides. Where none was reached, the top is a structure that springs held, without the springs' energy, which can lie above or below the true saddle. Where the way in has a top too, the values are for the one whose free energy at 500 K is estimated to be higher, and each rate takes whichever is higher by its own method and temperature. A second learned potential also annealed some of the best structures, and its structure is used where DFT found that clearly lower. A lower pose or path, or another reaction altogether, may exist.", "warnings": "The optimiser's points go through the program's interface for dynamics, which can warn of a trajectory's energy whenever the search jumps to an unrelated structure. A real change of electronic state at a given structure shows against its single point, and is then listed as a doubt.", "states": "All of these are r²SCAN+rVV10's, unless a key names another method. An atom's number is its place in the cell, and a bonded neighbour is any atom within about 1.3 times the sum of the covalent radii, which at a saddle can be a mere contact. Energies count from the surface before the step, with any arriving gas far away. Atoms' moments are Hirshfeld's. The dipole is the whole cell's, and is positive where its positive end is on top. The room above a site is the mean distance to the inhibitors' nearest heavy atom from points 1.5, 3 and 4.5 Å above it, each counted up to 6 Å. Positions are those of the precursor and the atoms that hold it, with the vacuum along +z.", "rates": "Rates are by transition-state theory, from each named method's energies on r²SCAN+rVV10's structures, with a value for each temperature. The spread is the range of the methods' logarithms. rev-vdW-DF2 and optB88-vdW are close kin, so their agreement shows little. Gases are ideal, with their translation, rigid rotation, symmetry number and spin. Vibrations from the clean face are r²SCAN+rVV10's harmonic ones for the same sort of state without the inhibitor, so they leave out any entropy that crowding takes. Estimated vibrations come from a rule of ours, which turns a gas's rigid motions into soft vibrations and is fitted to calculated ones, so their prefactors are only typical ones. On 919 calculated states, most of them outside that fit, it misses the free energy's thermal part by 12% on average (about 13-fold in a rate at 280 °C), and by far more with bulky ligands, so it's shifted to match a like calculated state where there is one. Every site is taken to cover 0.2 nm², to match the calculated one, to ignore its neighbours and to trap each molecule that strikes it while it's empty. Desorption follows from that by detailed balance. “At once” marks a constant over kT/h, about 10¹³ s⁻¹, where this theory fails and no spread is given. A reaction's rate is how fast an unreacted site is converted for good, if that were its only reaction. A product can fall back until its by-product leaves, or until a further step uses it up, which is assumed to take a second. Only the time that a site spends unreacted is counted, so a rate can exceed that step's. The rate includes the wait for a molecule, so it can't exceed the collisions, and methods that all reach that limit may still differ on the barrier. Tunnelling, other conformers and a weakly bound molecule's free gliding are left out, so the spread isn't the whole error. These are single steps on an ideal face, and not rates of growth."}, "known_errors": ["This method's transition states missed our check against measurements: r²SCAN+rVV10 put 18 of 19, mostly of small molecules on silicon and metals, lower against the gas than experiments do, and was off by 0.38 eV on average (76% of their mean size, or 3.7 decades in a rate at 250 °C), and rev-vdW-DF2 by 0.30 eV (59%). A second check judged r²SCAN+rVV10's mean errors by pass marks that we fixed beforehand. Its measurements are mostly of small molecules, and its desorptions mostly of weakly bound ones, near 200 K. The 55 free-energy barriers to desorption from metals were 22% off, mostly too high, which passes, but is no better than guessing one value for all (rev-vdW-DF2 was 30% off, mostly too low, and misses). Without Au and Ag r²SCAN+rVV10's error is 32%, which would miss. The 31 on bare oxides and graphite were 18% off, which passes (rev-vdW-DF2 was 29% off, and misses). The 20 prefactors of desorption were 1.5 decades off, mostly too high, which only just passes, but is no better than guessing one value for all. The 16 free-energy barriers to a first reaction on metals were 26% off, mostly too low, which misses (rev-vdW-DF2 was 26% off, mostly too low, and misses). The 14 free-energy barriers to a layer's decomposition on metals were 51% off, mostly too high, which misses, and is no better than guessing one value for all (rev-vdW-DF2 was 50% off, and misses). The worst was four times too high, in a perfect layer that left its fragments no free site, and 3 more layers gave no value. The 10 chances that a precursor reacts at a collision were 4.2 decades off, too high in 8, which misses, and is no better than guessing one value for all (rev-vdW-DF2 was 4.0 decades off, too high in 8, and misses). About half of those references are our estimates from the dose that saturates a face, whereas the calculation is for its best site. The 12 chances that H₂ or CH₄ reacts at a collision with a metal were 1.6 decades off, too high in 12, which passes (rev-vdW-DF2 was 1.0 decades off, too high in 10, and passes). The 43 full layers' densities were 27% off, which misses. On metals the outcome was right for 42 of 43 molecules that react on heating, and 18 of 27 that leave whole, which misses. Another 5 of its slowest cases hadn't ended. No rate was checked for a precursor of Mo, Ru or Hf, on a native oxide, or for any precursor on a layer.", "The layer is one packing in a small periodic cell, on an ideal slab, and a missing molecule repeats in every cell. A real layer has a range of gaps, and boundaries and dirt, and can spread aside to make room. A co-reactant can also change it, as by hydrolysing a silane's remaining ligands. So these numbers don't say whether a real film grows. No barrier in a layer has been checked against a measurement.", "Forty cases on layers were searched again, from another seed and with twice the effort. In r²SCAN+rVV10, 76 bound states moved by 0.06 eV on average (5% of the binding), and three were lower by 0.2 to 0.9 eV. 126 reactions' tops moved by 0.15 eV (13% of their mean distance from the gas's level): 12 were lower by 0.2 to 1.3 eV, and 14 higher by 0.2 to 1.0. So the fastest rate at 250 °C moved over a hundredfold on 17 of 75 faces. Both searches share their potentials and their rules for sites, and can miss the same path.", "Outside the rates, energies are electronic ones, extrapolated to no smearing, with no zero-point, thermal or entropy terms and no spin–orbit coupling. They hold for this slab and coverage, and the slab's size wasn't varied for this case.", "These are calculated steps on ideal slabs, and no forecast of whether or where a film grows, even where the methods agree. A rule that we built on such steps called 22 of 50 published cases of selective deposition rightly (44%), where always saying “no selectivity” gets 25."], "on_the_full_layer": {"the_layer_alone": {"room_above_the_roomiest_site_Å": 2.1, "work_function_eV": 3.33, "dipole_e_Å": 1.32}, "binding": {"doubts": ["Some of these results are doubtful; see the notes after them."], "value": {"quantity": "adsorption energy of the whole precursor, which is negative where it binds", "eV": {"r²SCAN+rVV10": -0.95, "optB88-vdW": -0.94, "rev-vdW-DF2": -0.81}, "agreement": "The slab's 3 methods with dispersion agree on the sign, and span 0.14 eV, or 15% of r²SCAN+rVV10's value."}, "held_by": "the charge that it has traded with the surface, with no bond or hydrogen bond, going by distances", "shortest_distances_Å": {"its O to an inhibitor's H": 2.4}, "height_of_its_Ru_above_the_undisturbed_layer's_highest_heavy_atom_Å": 2.3, "bader_charge_of_the_bound_molecule_e": -0.58, "notes_on_the_results": {"doubts": ["The bound precursor is partly or wholly an ion, with no bond to the face or the layer. Such ions repel, so this binding holds only for about one to a cell, and doesn't show that they would fill the sites. No hybrid checked that transfer of charge, which semilocal functionals tend to overstate."]}}, "reactions": [{"sort": "scission of its Ru–O bond", "equation": "RuO₄ → RuO₃* + O*", "outcome": "DFT converged a saddle, which in the learned potential leads from the whole precursor to the products. On the way in between the inhibitors, the potential found no hump that lay above both its own top of the reaction and a level 1.1 eV under the gas. That top lies below the bound precursor, so no barrier from there was found.", "values": [{"quantity": "energy of the saddle, from the layer and the gas apart", "eV": {"r²SCAN+rVV10": -1.33, "optB88-vdW": -0.69, "rev-vdW-DF2": -0.5}, "agreement": "The slab's 3 methods with dispersion agree on the sign, and span 0.83 eV, or 62% of r²SCAN+rVV10's value."}, {"quantity": "that top less the same reaction's on the clean face, each from its own reactants apart, in its own cell and at its own best site, which needn't be the same one", "eV": {"r²SCAN+rVV10": 1.48, "optB88-vdW": 1.2, "rev-vdW-DF2": 1.3}, "agreement": "The slab's 3 methods with dispersion agree on the sign, and span 0.28 eV, or 19% of r²SCAN+rVV10's value."}, {"quantity": "reaction energy with all the products on the surface, from the layer and the gas apart", "eV": {"r²SCAN+rVV10": -2.14, "optB88-vdW": -1.4, "rev-vdW-DF2": -1.19}, "agreement": "The slab's 3 methods with dispersion agree on the sign, and span 0.95 eV, or 44% of r²SCAN+rVV10's value."}], "states": [{"state": "the reaction's top", "energy_eV": -1.33, "lengths_Å": {"Ru154–O156": 2.49, "Ru154–Cu103": 2.81, "O156–Cu97": 2.14}, "height_of_its_Ru_above_the_undisturbed_layer's_highest_heavy_atom_Å": -0.8, "bonded_neighbours_Å": {"Cu97": "O156 2.14, 9 Cu at 2.46 to 2.62, S120 2.51", "Cu103": "O158 1.93, 9 Cu at 2.36 to 2.61, Ru154 2.81", "Ru154": "O157 1.69, O155 1.87, O158 1.94, S135 2.30, Cu103 2.81", "O156": "Cu102 1.86, Cu98 1.91, Cu97 2.14"}, "bader_charges_e": {"Cu97": 0.28, "Cu103": 0.24, "Ru154": 1.66, "O156": -1.05}, "moments_muB": {"cell": 0.79, "Cu97": 0.0, "Cu103": 0.0, "Ru154": 0.53, "O156": 0.02}, "work_function_eV": 3.82, "dipole_e_Å": 0.91}, {"state": "the products on the surface", "energy_eV": -2.14, "lengths_Å": {"Ru154–O156": 4.29, "Ru154–Cu103": 2.84, "O156–Cu97": 1.87}, "height_of_its_Ru_above_the_undisturbed_layer's_highest_heavy_atom_Å": -0.8, "bonded_neighbours_Å": {"Cu97": "O156 1.87, 9 Cu at 2.43 to 2.69", "Cu103": "O155 2.09, 9 Cu at 2.47 to 2.63, S135 2.66, Ru154 2.84", "Ru154": "O157 1.71, O155 1.87, O158 1.90, S140 2.40, S135 2.48, Cu103 2.84, Cu86 2.90", "O156": "Cu102 1.86, Cu97 1.87, Cu98 1.87"}, "bader_charges_e": {"Cu97": 0.28, "Cu103": 0.27, "Ru154": 1.6, "O156": -1.03}, "moments_muB": {"cell": 1.02, "Cu97": 0.0, "Cu103": 0.01, "Ru154": 0.56, "O156": 0.0}, "work_function_eV": 3.9, "dipole_e_Å": 0.84}], "positions_Å": {"the reaction's top": "Cu83 11.64 2.52 12.11; Cu86 13.79 1.27 12.35; Cu90 13.81 -1.30 12.23; Cu97 7.38 0.03 12.25; Cu98 9.47 1.32 12.15; Cu102 9.45 -1.38 12.08; Cu103 11.59 -0.07 11.92; S135 11.13 -1.99 14.72; Ru154 11.28 0.30 14.68; O155 10.88 1.85 13.71; O156 9.18 -0.10 13.40; O157 11.77 0.67 16.25; O158 12.74 -0.09 13.47"}}, {"sort": "an attack at a C–H bond of the inhibitor's, whose carbon is bonded to S", "equation": "[CH₂S]H* + RuO₄ → [CH₂S]ORuO₂(OH)*", "outcome": "DFT converged a saddle, which in the learned potential leads from the whole precursor to the products. On the way in between the inhibitors, the potential found no hump that lay above both its own top of the reaction and a level 1.1 eV under the gas.", "values": [{"quantity": "energy of the saddle, from the layer and the gas apart", "eV": {"r²SCAN+rVV10": 0.04, "optB88-vdW": 0.15, "rev-vdW-DF2": 0.25}, "agreement": "The slab's 3 methods with dispersion agree on the sign, and span 0.21 eV, about a value near zero."}, {"quantity": "barrier, from the bound precursor to the saddle", "eV": {"r²SCAN+rVV10": 0.99, "optB88-vdW": 1.09, "rev-vdW-DF2": 1.06}, "agreement": "The slab's 3 methods with dispersion span 0.10 eV, or 10% of r²SCAN+rVV10's value."}, {"quantity": "reaction energy with all the products on the surface, from the layer and the gas apart", "eV": {"r²SCAN+rVV10": -1.58, "optB88-vdW": -1.29, "rev-vdW-DF2": -1.18}, "agreement": "The slab's 3 methods with dispersion agree on the sign, and span 0.40 eV, or 25% of r²SCAN+rVV10's value."}], "states": [{"state": "the reaction's top", "energy_eV": 0.04, "lengths_Å": {"H117–O155": 1.03, "C114–O156": 2.76, "C114–H117": 1.71}, "height_of_its_Ru_above_the_undisturbed_layer's_highest_heavy_atom_Å": 2.3, "bonded_neighbours_Å": {"C114": "H118 1.08, H116 1.08, S115 1.72", "H117": "O155 1.03", "O155": "H117 1.03, Ru154 1.85", "O156": "Ru154 1.74"}, "bader_charges_e": {"C114": -0.28, "H117": 0.53, "O155": -0.96, "O156": -0.73}, "moments_muB": {"cell": 0.72, "C114": -0.26, "H117": -0.02, "O155": -0.02, "O156": 0.3}, "work_function_eV": 4.79, "dipole_e_Å": 0.12}, {"state": "the products on the surface", "energy_eV": -1.58, "lengths_Å": {"H117–O155": 0.98, "C114–O156": 1.35, "C114–H117": 2.45}, "height_of_its_Ru_above_the_undisturbed_layer's_highest_heavy_atom_Å": 2.0, "bonded_neighbours_Å": {"C114": "H118 1.09, H116 1.09, O156 1.35, S115 1.98", "H117": "O155 0.98", "O155": "H117 0.98, Ru154 1.90", "O156": "C114 1.35, Ru154 1.95"}, "bader_charges_e": {"C114": 0.64, "H117": 0.55, "O155": -1.02, "O156": -1.06}, "moments_muB": {"cell": 0.56, "C114": 0.0, "H117": 0.0, "O155": 0.0, "O156": -0.01}, "work_function_eV": 4.62, "dipole_e_Å": 0.26}]}], "rates": {"celsius": [150, 250, 350], "gas_pressure_Pa": 10, "log10_collisions_with_a_site_per_second": [4.3, 4.3, 4.2], "the_whole_molecule": {"vibrations": "estimated", "entropy_of_adsorption_J_per_mol_K_at_250_C_and_1_bar": -141, "desorption": {"log10_prefactor_per_second_at_250_C": 15.4, "arrhenius_activation_energy_eV_at_250_C": {"r²SCAN+rVV10": 0.84, "rev-vdW-DF2": 0.69, "optB88-vdW": 0.83}, "log10_rate_constant_per_second": {"r²SCAN+rVV10": [5.4, 7.3, 8.6], "rev-vdW-DF2": [7.1, 8.7, 9.8], "optB88-vdW": [5.5, 7.4, 8.7], "spread": [1.7, 1.4, 1.2]}}, "log10_share_of_sites_taken_if_it_did_not_react": {"r²SCAN+rVV10": [-1.1, -3.1, -4.4], "rev-vdW-DF2": [-2.8, -4.5, -5.6], "optB88-vdW": [-1.3, -3.2, -4.5], "spread": [1.7, 1.4, 1.2]}}, "reactions": [{"equation": "RuO₄ → RuO₃* + O*", "vibrations": "from the clean face and estimated", "over_its_transition_state_from_the_bound_molecule": {"log10_rate_constant_per_second": {"r²SCAN+rVV10": ["at once", "at once", "at once"], "rev-vdW-DF2": [8.6, 9.1, 9.5], "optB88-vdW": [9.3, 9.7, 10.0]}}, "log10_reverse_rate_constant_per_second": {"r²SCAN+rVV10": [2.8, 4.6, 5.9], "rev-vdW-DF2": [4.2, 5.8, 6.8], "optB88-vdW": [4.1, 5.7, 6.7], "spread": [1.4, 1.2, 0.9]}, "log10_chance_that_a_colliding_molecule_reacts_before_it_leaves": {"r²SCAN+rVV10": [0.0, 0.0, -0.1], "rev-vdW-DF2": [-2.8, -5.4, -7.1], "optB88-vdW": [-0.5, -3.4, -5.4], "spread": [2.8, 5.4, 7.0]}, "log10_rate_per_site_per_second_if_it_were_the_only_reaction": {"r²SCAN+rVV10": [4.3, 4.3, 4.1], "rev-vdW-DF2": [1.5, -1.1, -2.9], "optB88-vdW": [3.8, 0.9, -1.2], "spread": [2.8, 5.4, 7.0]}}, {"equation": "[CH₂S]H* + RuO₄ → [CH₂S]ORuO₂(OH)*, where the inhibitor's group is in square brackets", "vibrations": "estimated", "over_its_transition_state_from_the_bound_molecule": {"log10_prefactor_per_second_at_250_C": 11.6, "log10_rate_constant_per_second": {"r²SCAN+rVV10": [0.4, 2.6, 4.0], "rev-vdW-DF2": [-0.4, 1.9, 3.5], "optB88-vdW": [-0.8, 1.6, 3.2], "spread": [1.2, 1.0, 0.8]}}, "log10_rate_per_site_per_second_if_it_were_the_only_reaction": {"r²SCAN+rVV10": [-0.7, -0.5, -0.5], "rev-vdW-DF2": [-3.2, -2.6, -3.1], "optB88-vdW": [-2.1, -1.6, -2.2], "spread": [2.5, 2.1, 2.6]}}]}}, "on_the_layer_with_one_molecule_missing": {"the_layer_alone": {"room_above_the_roomiest_site_Å": 2.9, "work_function_eV": 3.52, "dipole_e_Å": 1.16}, "binding": {"doubts": ["Some of these results are doubtful; see the notes after them."], "value": {"quantity": "adsorption energy of the whole precursor, which is negative where it binds", "eV": {"r²SCAN+rVV10": -3.01, "optB88-vdW": -2.39, "rev-vdW-DF2": -2.25}, "agreement": "The slab's 3 methods with dispersion agree on the sign, and span 0.76 eV, or 25% of r²SCAN+rVV10's value."}, "held_by": "bonding of its O to the face's Cu", "shortest_distances_Å": {"its O to the face's Cu": 1.91}, "height_of_its_Ru_above_the_undisturbed_layer's_highest_heavy_atom_Å": -0.4, "bader_charge_of_the_bound_molecule_e": -1.47, "notes_on_the_results": {"doubts": ["The search moved inhibitors by up to 1.8 Å across the face, and the energies include that. No barrier to those moves was calculated, so the layer may block more than this shows."]}}, "reactions": [{"sort": "scission of its Ru–O bond", "equation": "RuO₄ → RuO₃* + O*", "outcome": "DFT converged a saddle.", "doubts": ["Some of these results are doubtful; see the notes after them."], "values": [{"quantity": "energy of the saddle, from the layer and the gas apart", "eV": {"r²SCAN+rVV10": -2.35, "optB88-vdW": -1.46, "rev-vdW-DF2": -1.34}, "agreement": "The slab's 3 methods with dispersion agree on the sign, and span 1.01 eV, or 43% of r²SCAN+rVV10's value."}, {"quantity": "barrier, from the bound precursor to the saddle", "eV": {"r²SCAN+rVV10": 0.67, "optB88-vdW": 0.93, "rev-vdW-DF2": 0.91}, "agreement": "The slab's 3 methods with dispersion span 0.26 eV, or 39% of r²SCAN+rVV10's value."}, {"quantity": "that top less the same reaction's on the clean face, each from its own reactants apart, in its own cell and at its own best site, which needn't be the same one", "eV": {"r²SCAN+rVV10": 0.46, "optB88-vdW": 0.44, "rev-vdW-DF2": 0.45}, "agreement": "The slab's 3 methods with dispersion agree on the sign, and span 0.02 eV, or 4% of r²SCAN+rVV10's value."}, {"quantity": "reaction energy with all the products on the surface, from the layer and the gas apart", "eV": {"r²SCAN+rVV10": -2.45, "optB88-vdW": -1.45, "rev-vdW-DF2": -1.38}, "agreement": "The slab's 3 methods with dispersion agree on the sign, and span 1.07 eV, or 44% of r²SCAN+rVV10's value."}], "states": [{"state": "the reaction's top", "energy_eV": -2.35, "lengths_Å": {"Ru149–O150": 2.12, "Ru149–Cu105": 2.64, "O150–Cu106": 2.02}, "height_of_its_Ru_above_the_undisturbed_layer's_highest_heavy_atom_Å": -1.2, "bonded_neighbours_Å": {"Cu105": "O150 1.91, 9 Cu at 2.33 to 2.63, Ru149 2.64", "Cu106": "O150 2.02, 9 Cu at 2.44 to 2.59", "Ru149": "O151 1.71, O153 1.86, O152 1.89, O150 2.12, Cu105 2.64, Cu104 2.78, Cu85 2.83", "O150": "Cu105 1.91, Cu106 2.02, Cu102 2.07, Ru149 2.12"}, "bader_charges_e": {"Cu105": 0.22, "Cu106": 0.24, "Ru149": 1.58, "O150": -1.07}, "moments_muB": {"cell": 1.6, "Cu105": 0.0, "Cu106": -0.01, "Ru149": 1.03, "O150": -0.01}, "work_function_eV": 3.91, "dipole_e_Å": 0.83}, {"state": "the products on the surface", "energy_eV": -2.45, "lengths_Å": {"Ru149–O150": 3.7, "Ru149–Cu105": 3.09, "O150–Cu106": 1.84}, "height_of_its_Ru_above_the_undisturbed_layer's_highest_heavy_atom_Å": -1.1, "bonded_neighbours_Å": {"Cu105": "O150 1.87, 9 Cu at 2.44 to 2.62", "Cu106": "O150 1.84, 9 Cu at 2.42 to 2.64", "Ru149": "O151 1.67, O153 1.82, O152 1.86, Cu104 2.60, Cu85 2.65, Cu84 2.98", "O150": "Cu106 1.84, Cu105 1.87, Cu102 1.91"}, "bader_charges_e": {"Cu105": 0.39, "Cu106": 0.28, "Ru149": 1.4, "O150": -1.04}, "moments_muB": {"cell": 0.47, "Cu105": 0.0, "Cu106": 0.0, "Ru149": 0.31, "O150": 0.0}, "work_function_eV": 3.83, "dipole_e_Å": 0.91}], "positions_Å": {"the reaction's top": "Cu85 2.92 5.03 12.18; Cu101 0.71 8.81 12.08; Cu102 2.89 10.03 12.27; Cu104 0.73 6.29 12.20; Cu105 2.93 7.53 11.84; Cu106 5.08 8.76 12.22; Cu107 5.18 6.24 12.31; Ru149 2.44 6.81 14.33; O150 3.49 8.42 13.42; O151 1.84 6.10 15.77; O152 0.92 7.67 13.62; O153 3.87 5.78 13.75"}, "notes_on_the_results": {"doubts": ["Its saddle wasn't followed down to the reactants and the products.", "The search moved inhibitors by up to 2.4 Å across the face, and the energies include that. No barrier to those moves was calculated, so the layer may block more than this shows."]}}], "not_searched": ["No further reaction was searched, since in the learned potential the precursor reacts freely with the face itself."], "rates": {"celsius": [150, 250, 350], "gas_pressure_Pa": 10, "log10_collisions_with_a_site_per_second": [4.3, 4.3, 4.2], "the_whole_molecule": {"vibrations": "estimated", "entropy_of_adsorption_J_per_mol_K_at_250_C_and_1_bar": -172, "desorption": {"log10_prefactor_per_second_at_250_C": 17.0, "arrhenius_activation_energy_eV_at_250_C": {"r²SCAN+rVV10": 3.0, "rev-vdW-DF2": 2.23, "optB88-vdW": 2.38}, "log10_rate_constant_per_second": {"r²SCAN+rVV10": [-18.7, -11.9, -7.3], "rev-vdW-DF2": [-9.6, -4.5, -1.1], "optB88-vdW": [-11.3, -5.9, -2.2], "spread": [9.1, 7.4, 6.2]}}, "log10_share_of_sites_taken_if_it_did_not_react": {"r²SCAN+rVV10": [0.0, 0.0, 0.0], "rev-vdW-DF2": [0.0, 0.0, 0.0], "optB88-vdW": [0.0, 0.0, 0.0], "spread": [0.0, 0.0, 0.0]}}, "reactions": [{"equation": "RuO₄ → RuO₃* + O*", "note": "By r²SCAN+rVV10 at 150 °C its product mostly falls back, so its rate rests on the assumed further step, and would be higher if that is quicker, as when its parts move apart on the metal or one of them desorbs.", "vibrations": "from the clean face and estimated", "over_its_transition_state_from_the_bound_molecule": {"log10_prefactor_per_second_at_250_C": 13.2, "arrhenius_activation_energy_eV_at_250_C": {"r²SCAN+rVV10": 0.71, "rev-vdW-DF2": 0.95, "optB88-vdW": 0.98}, "log10_rate_constant_per_second": {"r²SCAN+rVV10": [4.7, 6.3, 7.4], "rev-vdW-DF2": [1.9, 4.0, 5.5], "optB88-vdW": [1.6, 3.8, 5.3], "spread": [3.1, 2.5, 2.1]}}, "log10_reverse_rate_constant_per_second": {"r²SCAN+rVV10": [11.3, 11.5, 11.7], "rev-vdW-DF2": [12.0, 12.1, 12.1], "optB88-vdW": [12.6, 12.6, 12.5], "spread": [1.3, 1.1, 0.8]}, "log10_rate_of_first_reaching_its_product_per_site_per_second": {"r²SCAN+rVV10": [4.2, 4.3, 4.2], "rev-vdW-DF2": [1.9, 3.8, 4.2], "optB88-vdW": [1.6, 3.7, 4.2], "spread": [2.6, 0.6, 0.0]}, "log10_rate_per_site_per_second": {"r²SCAN+rVV10": [-6.6, -5.2, -4.2], "rev-vdW-DF2": [-10.1, -8.1, -6.6], "optB88-vdW": [-11.0, -8.8, -7.2], "spread": [4.4, 3.6, 3.0]}}]}}, "run_times": ["annealing of the layer with the learned potential PET-MAD and D3(BJ), 2 runs (148 to 153 atoms): 693 to 1,092 s each on 16 vCPUs (AMD EPYC).", "search for the precursor's poses on the layer with the learned potential PET-MAD and D3(BJ), 2 runs (153 to 158 atoms): 702 to 856 s each on 16 vCPUs (AMD EPYC).", "search for the precursor's reaction in the layer with the learned potential PET-MAD and D3(BJ), 3 runs (153 to 158 atoms): 2,444 to 4,906 s each on 16 vCPUs (AMD EPYC).", "r²SCAN+rVV10 relaxation of a molecule in the DFT code, with the learned potential PET-MAD choosing the steps (5 atoms): 27 s on 8 vCPUs (AMD EPYC).", "r²SCAN+rVV10 single point of a molecule in the DFT code, with a search for lower electronic states (5 atoms): 35 s on 8 vCPUs (AMD EPYC).", "r²SCAN+rVV10 relaxation, with the learned potential PET-MAD choosing the steps, 16 runs (148 to 158 atoms): 67 to 2,126 s each on 16 vCPUs (AMD EPYC, Intel Xeon).", "anneals by molecular dynamics, and relaxations with a learned potential, and not DFT, 8 runs (153 to 158 atoms): 84 to 228 s each on one shared H100.", "r²SCAN+rVV10 single point, with a search for lower electronic states, 10 runs (148 to 158 atoms): 751 to 7,546 s each on 16 vCPUs (AMD EPYC, Intel Xeon).", "r²SCAN+rVV10 search for a saddle in the DFT code, with the learned potential PET-MAD choosing the steps, 5 runs (153 to 158 atoms): 379 to 1,367 s each on 16 vCPUs (AMD EPYC, Intel Xeon).", "r²SCAN+rVV10 search for a saddle in the DFT code, with the learned potential PET-MAD choosing the steps, 3 runs (153 to 158 atoms): 1,875 to 14,831 s each on 32 vCPUs (AMD EPYC, Intel Xeon).", "r²SCAN+rVV10 single point, with a search for lower electronic states, 5 runs (153 to 158 atoms): 733 to 3,478 s each on 32 vCPUs (AMD EPYC, Intel Xeon).", "r²SCAN+rVV10 relaxation, with the learned potential PET-MAD choosing the steps, 2 runs (158 atoms): 1,248 to 2,618 s each on 32 vCPUs (AMD EPYC, Intel Xeon).", "rev-vdW-DF2 single point, with a search for lower electronic states, 3 runs (148 to 153 atoms): 410 to 1,450 s each on 16 vCPUs (AMD EPYC).", "optB88-vdW single point, with a search for lower electronic states, 3 runs (148 to 153 atoms): 416 to 1,356 s each on 16 vCPUs (AMD EPYC).", "rev-vdW-DF2 single point of a molecule in the DFT code, with a search for lower electronic states (5 atoms): 14 s on 8 vCPUs (AMD EPYC).", "optB88-vdW single point of a molecule in the DFT code, with a search for lower electronic states (5 atoms): 13 s on 8 vCPUs (AMD EPYC).", "rev-vdW-DF2 single point, with a search for lower electronic states, 7 runs (153 to 158 atoms): 393 to 891 s each on 32 vCPUs (AMD EPYC, Intel Xeon).", "optB88-vdW single point, with a search for lower electronic states, 7 runs (153 to 158 atoms): 616 to 2,085 s each on 32 vCPUs (AMD EPYC, Intel Xeon)."]}